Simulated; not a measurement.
{"formula": "ScNbO4", "space_group": "Pnc2", "property": "point defect", "of": {"defect": "interstitial Nb"}, "method": {"name": "DD-RSH-CAM supercell at one k-point, with the atoms held where r²SCAN left them after a search in PBEsol, and corrected for its size", "program": "VASP 6.6.1, with our DFT code for the band gap and the permittivities, and pydefect 0.10.1 for the correction"}, "notes": ["Charges from +5 to −1 were calculated, in a supercell of 96 atoms whose images lie 11.2 Å apart. There, at one mean-value k-point, away from Γ, VASP relaxed 19 defect structures with PBEsol, and then, with r²SCAN, the best at each charge that the defect held. A relaxation stops, often at its first step in the second functional, once it is predicted to gain under 4 meV more in the first or 8 meV in the second, and that gain is counted. One that runs out of steps may have up to 50 meV left. The size correction (after Kumagai and Oba) uses a static permittivity of 18 to 29 by axis.", "Each charge's spin was chosen at a k-point that splits degenerate levels, and in PBEsol unless another came close there, so a higher one may be the true one. Only its likeliest places were calculated, so a lower one may have been missed. Only the nearest neighbours are listed, so longer bonds may be left out.", "The remaining notes are on the crystal's structure and ground state.", "In a wide-gap oxide of Ti, V, Nb, Ta, Mo or W, the gap in r²SCAN is typically 0 to 15% below the measured edge of absorption, by our tests."], "caution": "Some of these results are doubtful; see the notes after them.", "structure": {"cell": {"a": 5.104, "b": 4.813, "c": 5.705}, "sites": [["Sc", "2a", 0, 0, 0], ["Nb", "2b", 0.5, 0, 0.3667], ["O", "4c", 0.189, 0.2115, 0.2853], ["O", "4c", 0.337, 0.7397, 0.5658]], "relaxed_in": "r²SCAN", "starting_structure": "a calculated one from the Alexandria database"}, "values": {"host_band_gap_eV": 5.91, "stable_charges": [5, 4, 3, 1, 0, -1], "further_charges_may_be_stable": true, "transition_levels": [{"charges": "+5/+4", "above_valence_band_eV": 3.35, "below_conduction_band_eV": 2.56}, {"charges": "+4/+3", "above_valence_band_eV": 3.47, "below_conduction_band_eV": 2.43}, {"charges": "+3/+1", "above_valence_band_eV": 4.2, "below_conduction_band_eV": 1.71}, {"charges": "+1/0", "above_valence_band_eV": 4.61, "below_conduction_band_eV": 1.3}, {"charges": "0/-1", "above_valence_band_eV": 5.26, "below_conduction_band_eV": 0.65}]}, "ground_state": {"method": "r²SCAN", "program": "our DFT code", "energy_above_hull_meV_per_atom": 14, "magnetic_order": "none"}, "notes_on_the_results": {"notes": ["VASP then ran DD-RSH-CAM on seven of the defect's structures and on the perfect cell, with the atoms held. Those are the states that were stable in r²SCAN or might become so, with any other spin that lay lowest in PBEsol but that neither of the two could hold, and the hybrid hasn't tested any other charge. The valence-band top is the perfect cell's highest level, moved by r²SCAN's step from its k-point to the true top, and the gap of 5.9 eV is DD-RSH-CAM's by our DFT code. DD-RSH-CAM's share of exact exchange falls from 100% at short range to 20% at long range, which is the inverse of the crystal's electronic permittivity, and is half way between at 0.3 Å. Where a band edge is made of d levels whose shell isn't full, DD-RSH-CAM's gap can be far too wide: by 1 to 3 eV in the monoxides from MnO to NiO (Liu et al., 2020, J. Phys.: Condens. Matter 32, 015502). In our tests it is 0.7 eV too wide in TiO₂, whose shell is empty, and in LiCoO₂, whose cobalt has no moment, it is 6.5 eV where HSE06 gives 4.2.", "As the Fermi level rises through the gap, the defect's charge goes from +5 to +4, then +3, then +1, then 0, then −1. (+5/+4) lies 3.35 eV above the valence-band top and 2.56 eV below the conduction-band bottom. (+4/+3) lies 3.47 eV above the valence-band top and 2.43 eV below the conduction-band bottom. (+3/+1) lies 4.20 eV above the valence-band top and 1.71 eV below the conduction-band bottom. It takes more than one electron at once, but there the charge +2 lies 0.01 eV higher, so near that a negative U isn't shown. (+1/0) lies 4.61 eV above the valence-band top and 1.30 eV below the conduction-band bottom. (0/−1) lies 5.26 eV above the valence-band top and 0.65 eV below the conduction-band bottom.", "Counting from the valence-band top, the study from r²SCAN's energies, in HSE06's gap of 4.9 eV, has (+5/+4) at 2.87 eV; (+4/+3) at 2.92 eV; (+3/+2) at 3.52 eV; (+2/+1) at 3.57 eV; (+1/0) at 3.87 eV; (0/−1) at 4.23 eV. That puts (+5/+4) 2.05 eV, (+4/+3) 1.99 eV, (+3/+2) 1.40 eV, (+2/+1) 1.35 eV, (+1/0) 1.04 eV and (0/−1) 0.68 eV below HSE06's conduction-band bottom.", "At a charge of +3, it has 6 O at 1.95 to 2.19 Å. At a charge of +4, with one unpaired electron and 60% of the atoms' spin on one Nb, it has 6 O at 1.94 to 2.11 Å. At a charge of +1, it has 6 O at 2.06 to 2.20 Å. At a charge of +5, it has 6 O at 1.92 to 2.03 Å. At a charge of 0, with one unpaired electron and 54% of the atoms' spin on one Nb, it has 6 O at 2.11 to 2.19 Å.", "At a charge of +5, DD-RSH-CAM leaves a force of 1.2 eV/Å, net of any in the perfect cell, on an atom, so that state might gain up to some tenths of an eV by relaxing.", "Where Nb has a partly filled d or f shell, its levels are less sure, since its structures and spins come from semilocal functionals, and a hybrid too can misplace such a shell. At a charge of +5 the correction for the cell's size is 2.6 eV. It takes the charge as a point, and hasn't been tested here at so high a charge, so what rests on that state is less sure than usual.", "In r²SCAN another spin lay about as low at a charge of +2 and +1. The hybrid may not have been run with that spin, so such a charge may be more stable than it seems here.", "The charge +4 is stable by only 0.06 eV, which is within this method's error, so it may not be stable at all.", "The remaining notes are on the crystal's structure and ground state.", "The crystal lies 14 meV per atom above another structure of this formula, one from the Materials Project in space group P2/c."], "on_the_method": {"known_error": "This sort of defect wasn't checked systematically, but donors' levels deeper than 0.1 eV were 0.4 eV from measured ones on average, and anion vacancies' 0.2 eV."}}, "run_times": {"this_property": ["Our DFT code, r²SCAN DFPT permittivity and Born charges with their ground state (12 atoms, 72 k-points, further k-points of its own for the field's response): 11 s on 16 vCPUs (AMD EPYC).", "Our DFT code, RPA@r²SCAN dielectric matrix at one q-point with its ground state (12 atoms, 4 k-points, 1,258 empty bands, 150 eV screening cutoff): 29 s on 16 vCPUs (AMD EPYC).", "Our DFT code, DD-RSH-CAM single point (12 atoms, 36 k-points): 24 s on 16 vCPUs (Intel Xeon).", "Our DFT code, DD-RSH-CAM's screened stand-in single point with band energies (12 atoms, 36 k-points, bands at 2 k-points): 29 s on 16 vCPUs (AMD EPYC).", "Our DFT code, r²SCAN single point (12 atoms, 72 k-points): 8 s on 4 vCPUs (AMD EPYC).", "Our DFT code, HSE06 single point with band energies (12 atoms, 36 k-points, bands at 2 k-points): 35 s on 16 vCPUs (AMD EPYC).", "Our DFT code, r²SCAN single point with band energies (12 atoms, 128 k-points, bands at 4 k-points): 10 s on 4 vCPUs (AMD EPYC).", "Our DFT code, r²SCAN DFPT Γ-point phonons, permittivity and Born charges with their ground state (12 atoms, 72 k-points, further k-points of its own for the field's response): 21 s on 16 vCPUs (AMD EPYC).", "pydefect, finite-size charge corrections, 32 runs: 2 to 5 s each on 4 vCPUs, summing to 82 s.", "Its runs, timed or not, include those on the perfect crystal, and the semilocal search for the defect's structures."]}}